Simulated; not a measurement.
{"formula": "LiSnO(AsO4)", "space_group": "C2/c", "property": "Mössbauer parameters", "of": {"nucleus": "119Sn"}, "method": {"name": "r²SCAN", "program": "dft", "known_error": "In our tests its isomer shifts missed 27 measured ones by 0.12 mm/s on average, and its splittings were typically a quarter off, and too large for tin(II)."}, "notes": ["The parameters are for atoms at rest. Velocities are for the γ ray of 23.87 keV. The splitting has the sign of eQVzz, for the excited level's tabulated quadrupole moment Q of −132 mb (Stone, IAEA, INDC(NDS)-0833, 2021).", "The isomer shift is against CaSnO₃ or SnO₂, from the density at the nucleus by a straight line that is fitted to the measured shifts of 27 sites. How well it ranks similar crystals hasn't been tested.", "Spin–orbit coupling is left out, which can move the gradients at and beside Sn. In our tests it moved some heavy elements' by next to nothing, and Bi's in Bi₂Se₃ by over half.", "The remaining notes are on the crystal's structure and ground state.", "The gap in r²SCAN is typically 20 to 30% too narrow, by our tests."], "structure": {"cell": {"a": 7.62, "b": 8.255, "c": 7.337, "beta": 118.51}, "sites": [["Li", "4e", 0, 0.3098, 0.25], ["Sn", "4a", 0, 0, 0], ["As", "4e", 0, 0.6367, 0.25], ["O", "4e", 0, 0.0834, 0.25], ["O", "8f", 0.0039, 0.2496, 0.5612], ["O", "8f", 0.1879, 0.5002, 0.8483]], "relaxed_in": "r²SCAN", "starting_structure": "a calculated one from the Alexandria database"}, "values": {"sites": {"Sn": {"isomer_shift_mm_per_s": 0.0, "quadrupole_splitting_mm_per_s": 1.77, "Vzz_1e21_V_per_m2": -21.0, "asymmetry": 0.3, "Vzz_axis": "towards a neighbouring O"}}}, "ground_state": {"method": "r²SCAN", "program": "dft", "energy_above_hull_meV_per_atom": 13, "magnetic_order": "none"}, "notes_on_the_results": {"notes": ["By Löwdin's projections, Sn's valence shell holds 0.78 s and 1.42 p electrons, of which the p orbital along the axis of Vzz holds 0.48 electrons, and the two across it 0.47 each on average. These counts move charge from anions to cations, so they compare only between sites with like neighbours, and to about 0.03 electron. In our tests an imbalance of under 0.2 electron followed the gradient poorly. In a few test crystals an s electron was worth about +3.6 mm/s of shift, and a p electron −0.4."]}, "run_times": {"this_property": ["r²SCAN single point with electric field gradients (16 atoms, 180 k-points): 8 s on 16 vCPUs (Intel Xeon).", "r²SCAN single point (16 atoms, 180 k-points): 10 s on 16 vCPUs (Intel Xeon).", "Together these used 4.8 vCPU-minutes."]}}